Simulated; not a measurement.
{"formula": "CaWO4", "space_group": "I4_1/a", "property": "surface energy and band edges", "of": {"face": "(1 0 1)", "termination": "CaO, with O at 0.42 Å beneath it as cut"}, "method": {"name": "r²SCAN on a slab, with HSE06 for the band edges that are marked so", "program": "dft", "known_error": "In our tests on ten faces, ionisation energies were on average 0.4 eV off in HSE06 and 0.8 in r²SCAN, and up to 1.1 and 1.7 too low (MgO), and seven faces' affinities 0.3 and 0.4 eV off on average, and up to 0.9 and 1.2; the surface energy is untested."}, "notes": ["The cut breaks 18.3 Ca–O (2.44 to 2.47 Å) bonds per nm², for the two new faces together.", "The slab is bare and stoichiometric. A learned potential (PET-OMat) chose its cut and starting positions, from which r²SCAN relaxed it, with its middle held. A reconstruction may have been missed.", "The values leave out spin–orbit coupling.", "The remaining notes are on the crystal's structure and ground state.", "In a wide-gap oxide of Ti, V, Nb, Ta, Mo or W, the gap in r²SCAN is typically 0 to 15% below the measured edge of absorption, by our tests."], "values": {"surface_energy_J_per_m2": 0.7, "ionisation_energy_eV": 6.42, "electron_affinity_eV": 1.82, "ionisation_energy_hse06_eV": 7.18, "electron_affinity_hse06_eV": 1.47, "gap_at_face_eV": 4.6, "tensile_surface_stress_averaged_over_directions_N_per_m": 0.0, "outer_atoms_move_out_from_slab_middle_A": {"O": 0.16, "Ca": -0.3}}, "structure": {"origin_choice": 2, "cell": {"a": 5.243, "c": 11.342}, "sites": [["Ca", "4a", 0, 0.25, 0.125], ["W", "4b", 0, 0.25, 0.625], ["O", "16f", 0.1533, 0.0086, 0.711]], "relaxed_in": "r²SCAN", "starting_structure": "a measured one from the Crystallography Open Database", "slab": {"atoms": 60, "thickness_A": 23.8, "surface_cell": {"a": 5.24, "b": 6.78, "gamma": 112.8}}}, "ground_state": {"method": "r²SCAN", "program": "dft", "energy_above_hull_meV_per_atom": 0, "magnetic_order": "none"}, "notes_on_the_results": {"notes": ["Another cut of this face gives 0.87 J/m².", "The remaining notes are on the crystal's structure and ground state.", "An estimate puts this formula's other structure higher. It rests on a stored DFT result in the DFT code's r²SCAN+rVV10, shifted by a fit to the scale of the DFT code's r²SCAN. Only the shift depends on a structure that a learned potential relaxed."]}, "run_times": {"this_property": ["The learned potential PET-OMat, first guess at the structure, which DFT may not use (12 atoms): 8 s on 4 vCPUs (AMD EPYC).", "The learned potential PET-OMat, screening and relaxations of candidate slabs, 3 runs (at most 128 atoms): from 1.9 min (1 face) to 12 min (12 faces) on 16 vCPUs (AMD EPYC), summing to 17 min.", "r²SCAN relaxation in a fixed cell, 8 runs (cell with vacuum): from 13 s (24 atoms, 16 k-points, 6 steps) to 33 s (60 atoms, 12 k-points, 6 steps) on 16 vCPUs (AMD EPYC), summing to 2.8 min.", "r²SCAN single point, 7 runs: from 10 s (12 atoms, 80 k-points) to 22 s (36 atoms, 6 k-points, cell with vacuum) on 4 vCPUs (AMD EPYC), summing to 1.8 min.", "r²SCAN single point, 8 runs (cell with vacuum): from 12 s (36 atoms, 12 k-points) to 28 s (72 atoms, 9 k-points) on 16 vCPUs (AMD EPYC), summing to 2.3 min.", "r²SCAN single point with band energies, 4 runs (cell with vacuum): from 33 s (36 atoms, 16 k-points, bands at 38 k-points) to 52 s (72 atoms, 9 k-points, bands at 20 k-points) on 16 vCPUs (AMD EPYC), summing to 2.8 min.", "r²SCAN single point with band energies, 2 runs (12 atoms, bands at 1 k-point): 5 s (4×4×4 k-mesh) and 6 s (32 k-points) on 4 vCPUs (AMD EPYC).", "HSE06 single point with band energies (12 atoms, 32 k-points, bands at 1 k-point): 11 s on 16 vCPUs (AMD EPYC).", "HSE06 single point, 4 runs (cell with vacuum): from 1.9 min (24 atoms, 9 k-points) to 17 min (48 atoms, 4 k-points) on 16 vCPUs (AMD EPYC), summing to 26 min.", "Together these used 14 vCPU-hours.", "These runs were for 4 cuts of its faces together."]}}